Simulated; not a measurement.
{"formula": "C10H17NO3", "space_group": "P2_1", "property": "relaxed structure and formation energy", "method": {"name": "r²SCAN+rVV10", "program": "dft", "known_error": "On molecular and organic crystals with hydrogen in our tests, none with a Hubbard U, it put 14 formation energies 0.1 eV per atom below their measured enthalpies, and made volumes 5% too small, on average. Its competing phases and elements may have used any of our builds. Put on one zero, their energies agreed within 0.13 meV per atom in nine of ten, but about one magnetic run in fifty ended in another state."}, "notes": ["A learned potential took the relaxation's first steps, and DFT finished it. No distortion of lower symmetry was looked for, except any that an order of spins or orbitals brings, so the crystal may be unstable against one.", "The hull is built from a list of measured and predicted phases of these elements, in the same method. Most of those were relaxed by a learned potential and then loosely by DFT, which in a few left the potential's cell as it was.", "The formation energy leaves out zero-point energy, which matters with so much hydrogen.", "The cohesive energy is relative to free atoms, and not to free molecules.", "An organic compound can lie far above the hull and still keep, since its bonds change only over high barriers.", "The groups are judged by their atoms' distances, and leave out bonds to metals.", "A label such as C1 counts that element's sites, in the structure's order.", "The formation energy is relative to graphite, H₂ molecules, O₂ molecules and N₂ molecules.", "Our list of phases has no other structure of this formula, so none was compared.", "In a crystal of molecules, the gap in r²SCAN+rVV10 was typically 35 to 45% narrower than by G₀W₀ in our tests."], "values": {"formation_energy_eV_per_atom": -0.294, "energy_above_hull_meV_per_atom": 148, "cohesive_energy_eV_per_atom": 4.49, "band_gap_eV": 5.24, "gap_is_direct": true, "least_direct_gap_eV": 5.24, "density_g_per_cm3": 1.35, "volume_Å3_per_atom": 7.9, "magnetic_order": "none", "covalent_groups_of_non_metals_per_formula_unit": {"C10H17NO3": 1}, "dimensions_of_bonding": 0, "is_polar": true, "nearest_neighbours_Å": {"C–H": 1.09, "C–O": 1.23, "C–N": 1.35}, "neighbours": {"C1": "2 H at 1.09 Å (110° apart), 1 O at 1.45 Å and 1 C at 1.53 Å (O–C–C 103°)", "C2, C3 and C10": "3 H at 1.09 Å and 1 C at 1.52 Å", "C4": "1 H at 1.09 Å, 1 N at 1.47 Å and 2 C at 1.53 Å", "C5": "2 H at 1.09 Å (111° apart) and 2 C at 1.52 and 1.53 Å (C–C–C 92°)", "C6": "1 H at 1.09 Å, 1 O at 1.45 Å and 2 C at 1.52 and 1.53 Å", "C7": "1 O at 1.48 Å and 3 C at 1.52 Å", "C8": "2 O at 1.23 and 1.35 Å and 1 N at 1.35 Å", "C9": "2 H at 1.09 Å (109° apart), 1 N at 1.48 Å and 1 C at 1.53 Å (N–C–C 100°)", "H1, H2, H3, H4, H5, H6, H7, H8, H9, H10, H11, H12, H13, H14, H15, H16 and H17": "1 C at 1.09 Å", "O1 and O3": "2 C at 1.35 to 1.48 Å (106 to 120° apart)", "O2": "1 C at 1.23 Å", "N": "3 C (1 at 1.35, 1 at 1.47 and 1 at 1.48 Å)"}, "lowest_mixture_of_other_formulas": [{"formula": "CH4", "space_group": "I-43m", "share_of_atoms": 0.323, "formation_energy_eV_per_atom": -0.258, "structure_is_from": "the Materials Project"}, {"formula": "C", "share_of_atoms": 0.258}, {"formula": "NH3·H2O", "space_group": "Pbca", "share_of_atoms": 0.226, "formation_energy_eV_per_atom": -0.675}, {"formula": "H2O", "space_group": "R-3", "share_of_atoms": 0.194, "formation_energy_eV_per_atom": -1.067, "structure_is_from": "the Materials Project"}], "energy_above_that_mixture_meV_per_atom": 148}, "structure": {"cell": {"a": 5.653, "b": 7.84, "c": 11.24, "beta": 100.7}, "sites": [["C", "2a", 0.0257, 0, 0.3869], ["C", "2a", 0.1049, 0.3208, 0.0233], ["C", "2a", 0.1804, 0.4899, 0.2153], ["C", "2a", 0.1987, 0.5421, 0.5613], ["C", "2a", 0.2657, 0.3646, 0.5224], ["C", "2a", 0.2699, 0.2919, 0.6485], ["C", "2a", 0.2947, 0.3846, 0.1276], ["C", "2a", 0.4365, 0.7286, 0.7135], ["C", "2a", 0.4547, 0.4071, 0.7274], ["C", "2a", 0.4904, 0.4819, 0.0799], ["H", "2a", 0.0291, 0.7444, 0.9421], ["H", "2a", 0.0137, 0.4282, 0.9724], ["H", "2a", 0.0602, 0.0927, 0.3194], ["H", "2a", 0.0382, 0.4185, 0.2469], ["H", "2a", 0.0996, 0.6043, 0.1695], ["H", "2a", 0.1247, 0.3105, 0.4538], ["H", "2a", 0.1857, 0.9862, 0.4579], ["H", "2a", 0.1807, 0.6445, 0.495], ["H", "2a", 0.1871, 0.2425, 0.9618], ["H", "2a", 0.3131, 0.5302, 0.293], ["H", "2a", 0.2965, 0.1554, 0.6624], ["H", "2a", 0.3594, 0.8683, 0.2727], ["H", "2a", 0.3754, 0.0327, 0.8467], ["H", "2a", 0.4087, 0.5872, 0.023], ["H", "2a", 0.4244, 0.4128, 0.8204], ["H", "2a", 0.439, 0.3615, 0.4933], ["H", "2a", 0.4195, 0.8993, 0.9759], ["O", "2a", 0.0343, 0.3365, 0.6718], ["O", "2a", 0.333, 0.8573, 0.6685], ["O", "2a", 0.3925, 0.2239, 0.1855], ["N", "2a", 0.3954, 0.5717, 0.6646]], "relaxed_in": "r²SCAN+rVV10", "before_relaxation": {"source": "a measured one from the Crystallography Open Database", "space_group": "P2_1", "cell": {"a": 5.774, "b": 7.902, "c": 11.557, "beta": 100.73}, "sites": [["C", "2a", 0.0182, 0, 0.3869], ["C", "2a", 0.1067, 0.3087, 0.0309], ["C", "2a", 0.1783, 0.4834, 0.2151], ["C", "2a", 0.2018, 0.5433, 0.5641], ["C", "2a", 0.271, 0.3678, 0.5267], ["C", "2a", 0.2723, 0.2955, 0.649], ["C", "2a", 0.2912, 0.3774, 0.1312], ["C", "2a", 0.4389, 0.7291, 0.7117], ["C", "2a", 0.4513, 0.4103, 0.7262], ["C", "2a", 0.4808, 0.4749, 0.083], ["H", "2a", 0.009, 0.7415, 0.9368], ["H", "2a", 0.0268, 0.4032, 0.985], ["H", "2a", 0.0498, 0.0868, 0.3301], ["H", "2a", 0.0579, 0.4162, 0.2438], ["H", "2a", 0.105, 0.5837, 0.1738], ["H", "2a", 0.1503, 0.3158, 0.4649], ["H", "2a", 0.1578, 0.9896, 0.4508], ["H", "2a", 0.1813, 0.632, 0.5013], ["H", "2a", 0.1835, 0.2372, 0.9798], ["H", "2a", 0.2992, 0.5186, 0.2819], ["H", "2a", 0.3108, 0.1722, 0.6566], ["H", "2a", 0.3845, 0.8749, 0.2746], ["H", "2a", 0.4017, 0.018, 0.8513], ["H", "2a", 0.4082, 0.5699, 0.035], ["H", "2a", 0.4254, 0.4141, 0.8084], ["H", "2a", 0.4276, 0.3651, 0.5036], ["H", "2a", 0.4423, 0.8995, 0.9655], ["O", "2a", 0.0411, 0.3384, 0.671], ["O", "2a", 0.3426, 0.8575, 0.6683], ["O", "2a", 0.3919, 0.2217, 0.1899], ["N", "2a", 0.3944, 0.5734, 0.6654]]}}, "measured": ["Measured at 123 K: a = 5.774 Å, b = 7.902 Å, c = 11.557 Å and β = 100.73° (Choi et al., Organic letters, 2016; COD 1555922). The relaxed volume is 5.5% smaller. In the measured cell, the relaxed fractional coordinates put every atom but H within 0.13 Å of its measured place, and every H within 0.24 Å. A measured place of H is often rough, above all where it was found with X-rays, which hardly see H and put it too near the atom that it is bonded to."], "notes_on_the_results": {"notes": ["Its volume ends 6% smaller than in the measured structure from which it began. The calculation leaves out thermal and zero-point expansion.", "The strongest bonds, judged by their lengths, form separate C₁₀H₁₇O₃N groups, and the shortest contact between those is H–H at 2.25 Å. Between atoms other than H it is C–O at 3.32 Å.", "No moments survive from a start with parallel spins.", "The band gap is direct, at Γ."]}, "run_times": {"relaxation_and_ground_state": ["The learned potential PET-MAD, first guess at the structure, which DFT may not use (62 atoms): 32 s on 4 vCPUs (AMD EPYC).", "r²SCAN+rVV10 single point (62 atoms, 24 k-points, spin-polarised): 15 s on 16 vCPUs (AMD EPYC).", "r²SCAN+rVV10 relaxation, 2 runs (62 atoms): 28 s (90 k-points, 2 steps) and 36 s (24 k-points, 12 steps) on 16 vCPUs (AMD EPYC).", "r²SCAN+rVV10 single point with band energies, 2 runs (62 atoms, 24 k-points): 17 s (bands at 20 k-points) and 30 s (bands at 74 k-points) on 16 vCPUs (AMD EPYC).", "Together these used 36 vCPU-minutes."]}}